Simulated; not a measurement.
{"formula": "UIrSi3", "space_group": "I4mm", "property": "altermagnetism and spin splitting", "method": {"name": "r²SCAN", "program": "dft", "known_error": "Its classing of a given order agreed with a second analysis for all 137 antiferromagnets in our tests, so it is as sure as the calculated order and structure."}, "notes": ["These values belong to the calculated collinear order, which may well not be the real one, and another order would have others.", "In the calculated order, spins are opposed in half of the U–U pairs at 4.18 Å and in half at 5.73 Å. The real crystal's pattern can be another.", "The values leave out spin–orbit coupling.", "The remaining notes are on the crystal's structure and ground state.", "A partly filled 5f shell has several states in r²SCAN, and a calculation can end in one that is up to 0.1 eV per atom above the lowest, with another gap and another ranking of the magnetic orders. In our tests, r²SCAN's volumes for metals with moments on uranium ran from 4% too small to 7% too large.", "The moments on uranium are the spins alone, without the orbital moment, which opposes the spin and is usually as large or larger. The real moments on uranium, and their order, may be quite different, and in many such metals they vanish.", "DFT can miss strong correlation in the 5f bands of uranium, so the real states at the Fermi level may be quite different.", "r²SCAN can give a metal moments that are too large, or that the real one lacks, and can choose the wrong order."], "caution": "The crystal's structure or ground state is in some doubt; see the notes after the results.", "structure": {"cell": {"a": 4.18, "c": 9.813}, "sites": [["U", "2a", 0, 0, 0], ["Ir", "2a", 0, 0, 0.3444], ["Si", "2a", 0, 0, 0.5837], ["Si", "4b", 0, 0.5, 0.2321]], "relaxed_in": "r²SCAN", "starting_structure": "a calculated one from the Materials Project"}, "values": {"is_altermagnet": false, "largest_spin_moment_within_a_sphere_μB": 2.37}, "ground_state": {"method": "r²SCAN", "program": "dft", "energy_above_hull_meV_per_atom": 0, "magnetic_order": "antiferromagnetic"}, "notes_on_the_results": {"notes": ["It isn't an altermagnet, since a translation takes one spin's atoms to the other's, which makes the two spins' bands the same at every k-point. None of the orders that were searched is one.", "The remaining notes are on the crystal's structure and ground state.", "In its magnetic order, a distortion strains the crystal by up to 0.3% and shifts atoms by up to 0.02 Å, which is averaged out in the structure that is given.", "Spin–orbit coupling takes the ground state's density of states at the Fermi level from 0.36 to 0.44 per eV per atom."]}}